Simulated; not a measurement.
{"step": "Al(CH3)Cl2* → Al(CH3)Cl* + Cl*", "face": "θ-CuAl₂(101)", "about": "Part of a network of reactions for the thermal atomic layer deposition of CuAl2 on itself. The slab was cut from the crystal at rev-vdW-DF2's lattice (a = 6.044, c = 4.870 Å), and is 6.3 Å thick, with its lowest 42% of atoms held and Al and Cu outermost. In rev-vdW-DF2 its surface energy is 20% above that of the lowest face that was tried, (001), at chemical potentials midway between those of the film's equilibria with its two neighbouring solids. In rev-vdW-DF2's tests of this slab with Cl, CO and an adatom, a finer k-mesh than the energies' moved an energy of adsorption by up to 0.03 eV (2.5%), a wider cell (where the site was the same) by 0.01 eV (1.1%), and more held layers by 0.11 eV (10.4%), where the percentages are of those energies' mean size. By rev-vdW-DF2's static energies this ending would take up more Al even at the film's Al-poor limit, so a lone fragment here binds to a face that would probably be partly covered. The film is taken to be this form of the crystal, though it may grow in another, or be amorphous.", "method": "Plane-wave PAW DFT in our DFT code. rev-vdW-DF2 made the structures and vibrations, from starts that learned potentials proposed, and r²SCAN+rVV10, optB88-vdW and RPBE are single points on those structures. optB88-vdW is close kin to rev-vdW-DF2, so their agreement shows little, and RPBE has no dispersion, so it binds large fragments too weakly. A star marks what is adsorbed. Each fragment is alone in its cell on a clean face, where a film that grows is crowded and rough. Energies are electronic, with no zero-point energy unless they say so. The slab is Al48Cu24, with its lowest 30 atoms held, in a cell of 1.41 nm² by 25 Å, with a dipole correction. Its k-mesh is 2×2 shifted for structures and 3×3 shifted for energies, which are extrapolated from a Gaussian smearing of 0.2 eV. Each energy had a search for lower electronic states. rev-vdW-DF2's also tested for a magnet, and the other methods have spin only where it found one. Wavenumbers are with the slab held still, so by the reduced mass the stretch of a bond to one of its atoms is too low, by up to about half where that atom is much the lighter. Reactants and products are each at their lowest found, and apart, from runs that aren't among those timed here. Free molecules and solids were relaxed in rev-vdW-DF2 too, in cells and meshes of their own, and each method has one cutoff for them and the slab. Atoms count as bonded within 1.22 times the sum of their covalent radii plus 0.1 Å, and hollows of different stacking aren't told apart.", "search": "The learned potential PET-MAD began 18 scans and 40 guesses with the bonds half made, and refined the lowest, which it also tried at 24 other places. Another learned potential climbed from 32 copies of the lowest tops. DFT tried 3 of the lowest paths, and a lower one may exist. Moves between sites and conformers are taken to be faster than the step. One calculator jumped between all these structures, which is the likely cause of any warning on its trajectory's energy.", "known_errors": ["Against 15 barriers of small molecules on Ru, Rh, Ir and NiAl, derived from measurements (three are those of functionals that match molecular beams, one of them RPBE), the mean absolute error was 0.41 eV (46% of the mean size) in rev-vdW-DF2, 0.50 (55%) in r²SCAN+rVV10, 0.35 (39%) in optB88-vdW and 0.16 (18%) in RPBE. On average rev-vdW-DF2 put the 7 from the gas 0.56 eV (77%) too low, the 5 splittings on the surface 0.29 eV (31%) too low and the 3 recombinations 0.28 eV (22%) too high. In rev-vdW-DF2, 29 differences between them of over 0.2 eV (0.87 on average) were 58% off, and 86% had the right sign. So rev-vdW-DF2 missed our pass mark (0.2 eV and 25%, with differences under 50% off and 85% right in sign). RPBE met it. Trends between faces are barely tested. No measured case had a halogen, a precursor or a large ligand, or was on Mo or a silicide.", "In all 26 whole reactions that were checked against tabulated enthalpies (of metal halides, carbonyls and RuO₄), all four methods put the way from the gaseous precursor to the film too far uphill, by a mean 1.6 to 1.9 eV a molecule (47% to 57% of the mean size). Their spread doesn't show this error, and how it's shared among the steps is unknown.", "A random 162 steps were searched again on PET-MAD alone, about three times as hard and from another seed. In rev-vdW-DF2 its top was over 0.1 eV lower (about 14% of a typical barrier) in 24, and that much higher in 11. Only 10 of the lower ones were converged saddles that lead to the products, and those were at most 0.5 eV lower.", "As a test of the program alone, VASP made r²SCAN+rVV10 single points on the same structures for 1099 steps of smaller fragments without spin. Its barriers differed from our DFT code's by a mean 0.004 eV (0.6% of their mean size), and by at most 0.03."], "outcome": "The top is a saddle that was converged on DFT's forces, with a negative curvature along its mode. DFT relaxations from its two sides gave the structures before and after it. Those could stop at 0.05 eV/Å, so either may be a shelf and no true minimum.", "top_above_the_reactants_eV": {"rev-vdW-DF2": 0.08, "r²SCAN+rVV10": 0.07, "optB88-vdW": 0.06, "RPBE": 0.01, "range": "0.07 eV, of values near zero (0.02 eV without RPBE)"}, "top_above_the_free_molecule_eV": {"rev-vdW-DF2": -1.33, "r²SCAN+rVV10": -1.57, "optB88-vdW": -1.38, "RPBE": -0.55, "range": "1.02 eV, 84% of their mean size (0.24 eV without RPBE)", "signs": "agree"}, "reaction_energy_eV": {"rev-vdW-DF2": 0.05, "r²SCAN+rVV10": 0.01, "optB88-vdW": 0.08, "RPBE": -0.01, "range": "0.09 eV, of values near zero (0.07 eV without RPBE)", "signs": "too near zero to tell"}, "rates": {"about": "By transition-state theory, at kT/h over the highest in free energy of the top and the two sides, with no tunnelling, diffusion or count of equivalent paths. Where two fragments meet, a constant is per site, and is to be multiplied by both coverages. The adsorbate's atoms vibrate harmonically on a rigid slab, with imaginary modes and those under 50 cm⁻¹ raised to that, which understates the entropy of what is loosely bound.", "°C": [200, 300, 400], "forward": {"rev-vdW-DF2_zero_point_change_to_the_top_eV": -0.02, "rev-vdW-DF2_prefactor_over_the_top_at_300_°C_per_s": "1.3e+13", "log10_rate_constant_per_s": {"rev-vdW-DF2": [12.4, 12.5, 12.6], "r²SCAN+rVV10": [12.6, 12.7, 12.8], "optB88-vdW": [12.6, 12.7, 12.8], "RPBE": [13.0, 13.1, 13.1], "range": [0.6, 0.6, 0.5], "range_without_RPBE": [0.2, 0.2, 0.2]}}, "backward": {"rev-vdW-DF2_zero_point_change_to_the_top_eV": 0.0, "rev-vdW-DF2_prefactor_over_the_top_at_300_°C_per_s": "4.7e+12", "log10_rate_constant_per_s": {"rev-vdW-DF2": [12.4, 12.4, 12.5], "r²SCAN+rVV10": [12.1, 12.2, 12.3], "optB88-vdW": [12.9, 12.8, 12.8], "RPBE": [12.3, 12.4, 12.5], "range": [0.8, 0.6, 0.5], "range_without_RPBE": [0.8, 0.6, 0.5]}}, "from_the_gas": {"about": "Of an ideal gas that is trapped at every collision, and then either leaves or takes this step, on 15 sites a nm².", "collisions_per_site_and_s_at_10_Pa": [7600.0, 6900.0, 6400.0], "log10_chance_per_collision": {"rev-vdW-DF2": [0.0, 0.0, 0.0], "r²SCAN+rVV10": [0.0, 0.0, 0.0], "optB88-vdW": [0.0, 0.0, 0.0], "RPBE": [0.0, -0.1, -0.2], "range": [0.0, 0.1, 0.2], "range_without_RPBE": [0.0, 0.0, 0.0]}}}, "in_rev-vdW-DF2": {"apart": {"Al(CH3)Cl2*": "Al to 1 Al and 1 Cu; Cl to 1 Al (×2)", "Al(CH3)Cl*": "Al to 1 Al and 1 Cu; Cl to 1 Al", "Cl*": "Cl to 1 Al and 1 Cu"}, "along_the_path": {"before": {"eV_against_the_top_on_the_structures_mesh": -0.07, "parting_Al1–Cl6_Å": 2.45, "bonded": "Al to 1 Al and 1 Cu; Cl to 1 Al"}, "top": {"eV_against_the_top_on_the_structures_mesh": 0.0, "parting_Al1–Cl6_Å": 3.17, "bonded": "Al to 1 Al and 1 Cu; Cl to 1 Al"}, "after": {"eV_against_the_top_on_the_structures_mesh": -0.04, "parting_Al1–Cl6_Å": 3.9, "bonded": "Al to 1 Al and 1 Cu; Cl to 1 Al and 1 Cu"}}, "at_the_top": {"bonds_to_the_slab_Å": {"Al1–Cu(s)": [2.37], "Al1–Al(s)": [3.09], "Cl6–Al(s)": [2.19]}, "own_bonds_Å": {"Al1–C2": 1.95, "C2–H3": 1.1, "C2–H4": 1.1, "C2–H5": 1.1, "Al1–Cl7": 2.16}, "bader_charge_e": -0.32, "bader_charges_e": {"Al1": 2.01, "C2": -0.72, "H3": 0.01, "H4": -0.0, "H5": 0.02, "Cl6": -0.81, "Cl7": -0.83}, "work_function_eV": {"clean": 4.6, "with_it": 4.87}, "d_band_centre_of_the_bonded_atoms_when_clean_eV": -3.3, "largest_move_of_a_slab_atom_Å": 0.15, "wavenumbers_cm-1": "62i 34 36 48 60 80 84 117 123 229 283 431 623 640 667 1168 1390 1394 2931 3006 3019", "structure_Å": "Al1 0.00 0.00 1.98; C2 -1.07 -0.90 3.34; H3 -1.80 -0.19 3.78; H4 -1.63 -1.75 2.92; H5 -0.43 -1.27 4.15; Cl6 2.05 -2.42 1.97; Cl7 1.47 1.43 2.65; Cu(s) -0.19 -0.24 -0.37; Al(s) -1.56 1.80 0.00; Al(s) 1.49 -1.93 -0.10"}}, "notes": ["No barrier was sought between the gas and its adsorbed state."], "run_times": ["a search for a fragment's poses with the learned potential PET-MAD (79 atoms): 560 s on 16 vCPUs (Intel Xeon).", "a search for a step's saddles with the learned potential PET-MAD (79 atoms): 477 s on 16 vCPUs (Intel Xeon).", "rev-vdW-DF2 search for a saddle and its ends in our DFT code, with the learned potential PET-MAD choosing the steps (79 atoms): 594 s on 16 vCPUs (Intel Xeon).", "rev-vdW-DF2 relaxation of a slab in our DFT code (72 atoms): 53 s on 16 vCPUs (Intel Xeon).", "rev-vdW-DF2 single point on a slab in our DFT code, with a search for lower electronic states, 3 runs (72 to 79 atoms): 18 to 295 s each on 16 vCPUs (AMD EPYC, Intel Xeon).", "r²SCAN+rVV10 single point on a slab in our DFT code, with a search for lower electronic states, 2 runs (72 to 79 atoms): 163 to 322 s each on 16 vCPUs (AMD EPYC, Intel Xeon).", "optB88-vdW single point on a slab in our DFT code, with a search for lower electronic states, 2 runs (72 to 79 atoms): 32 to 117 s each on 16 vCPUs (Intel Xeon).", "RPBE single point on a slab in our DFT code, with a search for lower electronic states, 2 runs (72 to 79 atoms): 27 to 65 s each on 16 vCPUs (AMD EPYC).", "searches for saddles and their ends with a learned potential, and not DFT (79 atoms): 8 s on one shared H100.", "rev-vdW-DF2 force constants of an adsorbate by finite differences in our DFT code, 2 runs (79 atoms): 428 to 447 s each on 16 vCPUs (AMD EPYC, Intel Xeon)."]}